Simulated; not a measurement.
{"formula": "C40H24N6O8Zn2", "space_group": "P-1", "property": "Bader charges", "method": {"name": "r²SCAN+rVV10, with Bader's analysis of the density", "program": "our DFT code", "known_error": "In our tests on over 100 crystals, our DFT code's and VASP's mean charges of an element differed by 0.01 e in the median, and by about 0.3 e at most, in perchlorates, where our DFT code's match a calculation with all the electrons."}, "notes": ["Sites are numbered by element in the order of the structure's list, and are given only where an element's atoms differ by 0.05 e or more.", "A Bader charge is not an oxidation state: in a salt it's usually smaller, and in an alloy it also counts how the atoms share the space.", "Our own script averages the atoms' charges, and gives any maximum of the density on a bond between two like atoms of a non-metal or metalloid to those atoms.", "The remaining notes are on the crystal's structure and ground state.", "The gap in r²SCAN+rVV10 is typically 20 to 30% too narrow, by our tests."], "structure": {"cell": {"a": 7.483, "b": 9.701, "c": 11.237, "alpha": 81.14, "beta": 79.43, "gamma": 76.04}, "sites": [["N", "2i", 0.1377, 0.1122, 0.4696], ["N", "2i", 0.3232, 0.4254, 0.4684], ["N", "2i", 0.3555, 0.8454, 0.8779], ["H", "2i", 0.0588, 0.6578, 0.7496], ["H", "2i", 0.0793, 0.1306, 0.6543], ["H", "2i", 0.1405, 0.635, 0.3639], ["H", "2i", 0.1682, 0.1146, 0.2833], ["H", "2i", 0.1935, 0.5833, 0.1196], ["H", "2i", 0.2509, 0.3252, 0.0908], ["H", "2i", 0.2769, 0.048, 0.7899], ["H", "2i", 0.2658, 0.4735, 0.7645], ["H", "2i", 0.3744, 0.9746, 0.5821], ["H", "2i", 0.3778, 0.867, 0.4229], ["H", "2i", 0.4424, 0.636, 0.9496], ["H", "2i", 0.4351, 0.4532, 0.2507], ["Zn", "2i", 0.2611, 0.9094, 0.0429], ["C", "2i", 0.0336, 0.356, 0.9841], ["C", "2i", 0.031, 0.6985, 0.6581], ["C", "2i", 0.0492, 0.1818, 0.565], ["C", "2i", 0.0711, 0.2007, 0.9701], ["C", "2i", 0.0758, 0.6875, 0.4443], ["C", "2i", 0.096, 0.1724, 0.3602], ["C", "2i", 0.1092, 0.5463, 0.0677], ["C", "2i", 0.1183, 0.6239, 0.559], ["C", "2i", 0.1421, 0.4032, 0.0512], ["C", "2i", 0.254, 0.4854, 0.5712], ["C", "2i", 0.3151, 0.4233, 0.6815], ["C", "2i", 0.3392, 0.9377, 0.7763], ["C", "2i", 0.397, 0.896, 0.6606], ["C", "2i", 0.4328, 0.707, 0.8658], ["C", "2i", 0.4599, 0.7566, 0.2039], ["C", "2i", 0.4474, 0.301, 0.4713], ["C", "2i", 0.4508, 0.2968, 0.6837], ["C", "2i", 0.485, 0.7691, 0.4222], ["C", "2i", 0.4825, 0.7534, 0.6479], ["C", "2i", 0.5007, 0.6585, 0.7538], ["O", "2i", 0.025, 0.8425, 0.0923], ["O", "2i", 0.2018, 0.1201, 0.0212], ["O", "2i", 0.3735, 0.8879, 0.1907], ["O", "2i", 0.4672, 0.6706, 0.1308]], "relaxed_in": "r²SCAN+rVV10", "starting_structure": "a measured one from the Crystallography Open Database"}, "values": {"mean_charges_e": {"N": -1.31, "H": 0.1, "Zn": 1.36, "C": 0.32, "O": -1.26}, "charges_of_unlike_sites_e": {"N1": -1.29, "N2": -1.28, "N3": -1.36, "H1": 0.06, "H2": 0.05, "H3": 0.09, "H4": 0.08, "H5": 0.1, "H6": 0.09, "H7": 0.09, "H8": 0.09, "H9": 0.11, "H10": 0.13, "H11": 0.13, "H12": 0.13, "C1": -0.04, "C2": -0.04, "C3": 0.56, "C4": 1.7, "C5": -0.02, "C6": 0.56, "C7": -0.04, "C8": -0.02, "C9": -0.02, "C10": 0.59, "C11": -0.03, "C12": 0.53, "C13": -0.01, "C14": 0.49, "C15": 1.72, "C16": 0.59, "C17": -0.02, "C18": -0.03, "C19": -0.01, "C20": -0.01}, "mean_basin_volumes_Å3": {"N": 14.6, "H": 5.8, "Zn": 11.2, "C": 9.6, "O": 16.7}}, "ground_state": {"method": "r²SCAN+rVV10", "program": "our DFT code", "energy_above_hull_meV_per_atom": 209, "magnetic_order": "none"}, "run_times": {"this_property": ["Our DFT code, r²SCAN+rVV10 single point with Bader charges (80 atoms, 60 k-points): 72 s on 16 vCPUs (AMD EPYC)."]}}